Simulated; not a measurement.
{"formula": "Sc8FeAg2", "space_group": "C2/m", "property": "altermagnetism and spin splitting", "method": {"name": "r²SCAN", "program": "dft", "known_error": "Its classing of a given order agreed with a second analysis for all 137 antiferromagnets in our tests, so it is as sure as the calculated order and structure."}, "notes": ["In the calculated order, spins are opposed in all of the Fe–Fe pairs at 4.89 Å and in none at 6.38 Å. The real crystal's pattern can be another.", "The remaining notes are on the crystal's structure and ground state.", "r²SCAN puts the magnetic metals Cr, Fe and Co too low in energy beside many of their compounds, so one that has been made can seem unstable, most of all where that element is among its competing phases.", "r²SCAN can give a metal moments that are too large, or that the real one lacks, and can choose the wrong order."], "caution": "The crystal's structure or ground state is in some doubt; see the notes after the results.", "values": {"is_altermagnet": false, "largest_spin_moment_within_a_sphere_μB": 1.22}, "structure": {"cell": {"a": 15.88, "b": 4.891, "c": 6.382, "beta": 109.68}, "sites": [["Sc", "4i", 0.094, 0, 0.4246], ["Sc", "4i", 0.1577, 0, 0.957], ["Sc", "4i", 0.3055, 0, 0.7141], ["Sc", "4i", 0.475, 0, 0.205], ["Fe", "2a", 0, 0, 0], ["Ag", "4i", 0.3179, 0, 0.301]], "relaxed_in": "r²SCAN", "starting_structure": "a calculated one from the Alexandria database"}, "ground_state": {"method": "r²SCAN", "program": "dft", "energy_above_hull_meV_per_atom": 29, "magnetic_order": "antiferromagnetic", "kind_of_order_is_decided_in_this_method": false}, "notes_on_the_results": {"notes": ["It isn't an altermagnet, since a translation takes one spin's atoms to the other's, which makes the two spins' bands the same at every k-point. None of the orders that were searched is one.", "The remaining notes are on the crystal's structure and ground state.", "The magnetic order is undecided, since the lowest states are too close to rank with confidence."]}}